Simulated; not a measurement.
{"formula": "MgMn2Pd9", "space_group": "P4/mmm", "property": "relaxed structure and formation energy", "method": {"name": "r²SCAN", "program": "dft", "known_error": "On magnetic metals in our tests, it missed measured formation enthalpies by 0.08 eV per atom and volumes by 2% on average. Its competing phases and elements may have used any of our builds. Put on one zero, their energies agreed within 0.13 meV per atom in nine of ten, but about one magnetic run in fifty ended in another state."}, "notes": ["A learned potential took the relaxation's first steps, and DFT finished it. No distortion of lower symmetry was looked for, except any that an order of spins or orbitals brings, so the crystal may be unstable against one.", "The hull is built from a list of measured and predicted phases of these elements, in the same method. Most of those were relaxed by a learned potential and then loosely by DFT, which in a few left the potential's cell as it was.", "In our tests the cohesive energies of 22 transition metals missed by 0.4 eV per atom on average, and a compound carries its elements' errors in proportion.", "The states at the Fermi level are averaged over about 0.1 eV.", "A label such as Pd1 counts that element's sites, in the structure's order.", "The formation energy is relative to hcp Mg, antiferromagnetic δ-Mn (lower in r²SCAN than its usual form) and fcc Pd (ferromagnetic in r²SCAN, unlike the real metal; the moments lower that metal by about 10 meV per Pd atom).", "Our list of phases has no other structure of this formula, so none was compared.", "r²SCAN can give a metal moments that are too large, or that the real one lacks, and can choose the wrong order."], "structure": {"cell": {"a": 3.908, "c": 11.756}, "sites": [["Mg", "1a", 0, 0, 0], ["Mn", "2g", 0, 0, 0.334], ["Pd", "1c", 0.5, 0.5, 0], ["Pd", "2e", 0, 0.5, 0.5], ["Pd", "2h", 0.5, 0.5, 0.3348], ["Pd", "4i", 0, 0.5, 0.1692]], "relaxed_in": "r²SCAN", "before_relaxation": {"source": "a calculated one from the Alexandria database", "space_group": "P4/mmm", "cell": {"a": 3.936, "c": 11.824}, "sites": [["Mg", "1a", 0, 0, 0], ["Mn", "2g", 0, 0, 0.3339], ["Pd", "1c", 0.5, 0.5, 0], ["Pd", "2e", 0, 0.5, 0.5], ["Pd", "2h", 0.5, 0.5, 0.3352], ["Pd", "4i", 0, 0.5, 0.1703]]}}, "values": {"formation_energy_eV_per_atom": -0.396, "energy_above_hull_meV_per_atom": 4, "cohesive_energy_eV_per_atom": 4.15, "band_gap_eV": 0.0, "states_at_fermi_level_per_eV_per_atom": 0.86, "unenhanced_sommerfeld_coefficient_mJ_per_K2_per_mol_of_atoms": 2.03, "density_g_per_cm3": 10.1, "volume_Å3_per_atom": 14.96, "magnetic_order": "antiferromagnetic", "kind_of_order_is_decided_in_this_method": true, "net_moment_μB_per_formula_unit": 0.0, "dimensions_of_bonding": 3, "is_polar": false, "nearest_neighbours_Å": {"Mn–Pd": 2.75, "Mg–Pd": 2.76, "Pd–Pd": 2.76}, "neighbours": {"Mg": "12 Pd (4 at 2.76 and 8 at 2.79 Å) [cuboctahedron]", "Mn": "12 Pd (4 at 2.75 and 8 at 2.76 Å) [cuboctahedron]", "Pd1": "4 Mg at 2.76 Å and 8 Pd at 2.79 Å [cuboctahedron]", "Pd2": "8 Pd at 2.76 Å and 4 Mn at 2.76 Å [cuboctahedron]", "Pd3": "8 Pd at 2.76 Å and 4 Mn at 2.76 Å [cuboctahedron]", "Pd4": "2 Mn at 2.75 Å, 8 Pd (6 at 2.76 and 2 at 2.79 Å) and 2 Mg at 2.79 Å [cuboctahedron]"}, "shortest_distances_of_other_pairs_Å": {"Mn–Mn": 3.9, "Mg–Mg": 3.91, "Mg–Mn": 3.93}, "lowest_mixture_of_other_formulas": [{"formula": "MnPd3", "space_group": "I4/mmm", "share_of_atoms": 0.667, "formation_energy_eV_per_atom": -0.364, "structure_is_from": "the Materials Project"}, {"formula": "MgPd3", "space_group": "I4/mmm", "share_of_atoms": 0.333, "formation_energy_eV_per_atom": -0.471, "structure_is_from": "the Materials Project"}], "energy_above_that_mixture_meV_per_atom": 4}, "notes_on_the_results": {"notes": ["The relaxed crystal is itself among the listed phases, one from Alexandria."]}, "run_times": {"relaxation_and_ground_state": ["The learned potential PET-OMat, first guess at the structure, which DFT may not use (12 atoms): 8 s on 4 vCPUs (AMD EPYC).", "r²SCAN single point, 3 runs (12 atoms, spin-polarised): from 21 s (50 k-points) to 41 s (256 k-points, light settings) on 4 vCPUs (AMD EPYC), summing to 91 s.", "r²SCAN single point, 13 runs (spin-polarised): from 12 s (24 atoms, 128 k-points, light settings) to 34 s (24 atoms, 324 k-points) on 16 vCPUs (AMD EPYC), summing to 4.4 min.", "r²SCAN relaxation (12 atoms, 196 k-points, spin-polarised, 5 steps): 15 s on 16 vCPUs (AMD EPYC).", "r²SCAN single point with band energies (24 atoms, 324 k-points, bands at 77 k-points, spin-polarised): 84 s on 16 vCPUs (AMD EPYC).", "Together these used 1.7 vCPU-hours."]}}